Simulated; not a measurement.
{"formula": "Ca2Zn2P3", "space_group": "C2/m", "property": "Seebeck coefficient against doping and temperature", "of": {"carriers": "holes"}, "method": {"name": "Boltzmann equation at a constant relaxation time, on r²SCAN's bands with spin–orbit coupling", "program": "The DFT code and BoltzTraP2 26.3.1", "known_error": "In our tests on 18 doped crystals with gaps under 1 eV in r²SCAN, it missed 76 measured coefficients by 24 μV/K in the median, and nine in ten by under 100. Our checks add no k-points between the lines that a note describes, so a value can occasionally be off by several times what they show, above all where many bands cross near an edge, as in a supercell."}, "notes": ["The undoped values hang on the gap, and the coefficient above all on the assumption that electrons and holes have the same relaxation time. At 300 K they hold only for a perfect crystal, since a real one's defects can outnumber so few carriers.", "Each mass is that of one parabolic band with as many holes and the same conductivity or Seebeck coefficient. Those are of the holes alone, and count the undoped crystal's own among them.", "While one sign of carrier conducts, the coefficient depends on how the relaxation time changes with energy, and not on its length. The second set of values has scattering in proportion to the density of states, which in doped crystals missed measurements by more, nearly always falling short, and sometimes had the wrong sign.", "The highest power factor is sought among the dopings of 10¹⁷ to 10²¹ per cm³ that give the coefficient the carriers' own sign, and leave the Fermi level within 0.5 eV of the gap.", "Doping only moves the Fermi level in the static crystal's bands, which is crude at 10²¹ per cm³. Phonon drag and polarons are left out, and whether the crystal can be so doped or so heated isn't calculated."], "caution": "Some of these results are doubtful; see the notes after them.", "structure": {"cell": {"a": 15.193, "b": 4.037, "c": 11.211, "beta": 126.17}, "sites": [["Ca", "4i", 0.1105, 0, 0.4558], ["Ca", "4i", 0.2314, 0, 0.8328], ["Zn", "4i", 0.0904, 0, 0.1544], ["Zn", "4i", 0.4582, 0, 0.1863], ["P", "4i", 0.1159, 0, 0.9626], ["P", "4i", 0.3464, 0, 0.6977], ["P", "4i", 0.4259, 0, 0.3814]], "relaxed_in": "r²SCAN", "starting_structure": "a calculated one, made by putting other elements into a structure from the Materials Project or the Crystallography Open Database and relaxing it with the learned potential PET-OMat"}, "values": {"net_doping_per_cm3": [1e+18, 1e+19, 1e+20, 1e+21], "seebeck_coefficient_microvolt_per_K": {"300 K": [486, 289, 110, 11], "600 K": [480, 361, 170, 24], "900 K": [85, 322, 205, 42]}, "seebeck_coefficient_with_scattering_by_density_of_states_microvolt_per_K": {"300 K": [452, 257, 91, 5], "600 K": [472, 335, 148, 8], "900 K": [148, 317, 181, 14]}, "seebeck_coefficient_by_axis_microvolt_per_K": {"best conducting": {"300 K": [485, 289, 110, 16], "600 K": [484, 362, 171, 30], "900 K": [96, 327, 208, 45]}, "second": {"300 K": [485, 288, 111, -9], "600 K": [502, 360, 168, -6], "900 K": [120, 333, 198, 12]}, "third": {"300 K": [496, 298, 103, -8], "600 K": [277, 350, 156, 58], "900 K": [-176, 156, 195, 148]}}, "conductivity_over_relaxation_time_1e18_per_ohm_m_s": {"300 K": [0.065, 0.64, 5.9, 36], "600 K": [0.065, 0.58, 5.5, 35], "900 K": [0.33, 0.62, 5.0, 33]}, "conductivity_over_relaxation_time_by_axis_1e18_per_ohm_m_s": {"best conducting": {"300 K": [0.14, 1.4, 13, 85], "600 K": [0.14, 1.3, 12, 83], "900 K": [0.71, 1.4, 11, 79]}, "second": {"300 K": [0.046, 0.46, 4.2, 20], "600 K": [0.046, 0.41, 3.9, 19], "900 K": [0.21, 0.42, 3.5, 18]}, "third": {"300 K": [0.006, 0.06, 0.56, 1.9], "600 K": [0.0072, 0.054, 0.49, 2.1], "900 K": [0.059, 0.066, 0.43, 2.9]}}, "undoped_seebeck_coefficient_microvolt_per_K": {"300 K": 62, "600 K": 23, "900 K": 21}, "undoped_seebeck_coefficient_with_scattering_by_density_of_states_microvolt_per_K": {"300 K": 209, "600 K": 112, "900 K": 94}, "undoped_seebeck_coefficient_by_axis_microvolt_per_K": {"best conducting": {"300 K": 88, "600 K": 35, "900 K": 33}, "second": {"300 K": 150, "600 K": 77, "900 K": 50}, "third": {"300 K": -378, "600 K": -257, "900 K": -203}}, "undoped_conductivity_over_relaxation_time_1e18_per_ohm_m_s": {"300 K": 3.9e-05, "600 K": 0.03, "900 K": 0.32}, "undoped_conductivity_over_relaxation_time_by_axis_1e18_per_ohm_m_s": {"best conducting": {"300 K": 8.4e-05, "600 K": 0.064, "900 K": 0.69}, "second": {"300 K": 2.4e-05, "600 K": 0.019, "900 K": 0.2}, "third": {"300 K": 9.6e-06, "600 K": 0.0065, "900 K": 0.063}}, "undoped_carriers_of_each_sign_per_cm3": {"300 K": 320000000000000.0, "600 K": 2.7e+17, "900 K": 3.2e+18}, "fermi_level_below_the_valence_band_top_eV": {"300 K": [-0.09, -0.02, 0.07, 0.4], "600 K": [-0.22, -0.1, 0.04, 0.39], "900 K": [-0.27, -0.19, 0.0, 0.39]}, "conductivity_mass_in_electron_masses": {"300 K": [0.44, 0.44, 0.48, 0.79], "600 K": [0.49, 0.49, 0.51, 0.82], "900 K": [0.54, 0.54, 0.56, 0.85]}, "seebeck_mass_in_electron_masses": {"300 K": [0.94, 0.93, 0.87, 0.37], "600 K": [0.84, 0.83, 0.79, 0.4], "900 K": [0.76, 0.76, 0.73, 0.47]}, "highest_power_factor_over_relaxation_time_1e10_W_per_m_K2_s": {"300 K": 7.9, "600 K": 16, "900 K": 22}, "doping_at_that_power_factor_per_cm3": {"300 K": 5e+19, "600 K": 1e+20, "900 K": 2e+20}, "seebeck_coefficient_at_that_power_factor_microvolt_per_K": {"300 K": 157, "600 K": 167, "900 K": 171}, "gap_of_these_bands_eV": 0.59}, "ground_state": {"method": "r²SCAN", "program": "dft", "energy_above_hull_meV_per_atom": 14, "magnetic_order": "none"}, "notes_on_the_results": {"notes": ["The undoped crystal's own electrons and holes change the coefficient by 10 μV/K or more up to 10¹⁸ per cm³ at 600 K and up to 10¹⁹ at 900 K, and the second set's often at heavier doping and lower temperature too. Those values hang on the gap, and on giving electrons and holes the same relaxation time. r²SCAN usually makes a gap too narrow. HSE06 gives these bands a gap of 0.98 eV.", "The bands have a gap of 0.59 eV, against a gap of 0.60 eV without spin–orbit coupling.", "Within 0.3 eV of their top, the valence bands have maxima at the zone-boundary point k = (1, 0, 0) (one valley). Here k is in the reciprocal axes of the conventional cell. Valleys with a barrier of under 15 meV between them count as one. Where two bands cross, the interpolation can make the crossing look like a valley.", "The sums count the calculated bands' states within 1.2 eV of the band edges, with BoltzTraP2's limit on the Fermi function's argument (fd._FD_XMAX) set to 60. For the second set, our script finds the mean squared velocity at each energy in bins of 0.005 meV, on up to eight randomly shifted k-meshes.", "BoltzTraP2 interpolated the bands from 672 k-points that symmetry leaves distinct, and misses further points near the edges by about 1 meV. The crystal's lattice planes lie up to 9.1 Å apart, so each k-point near a band edge was put on a line of 12 across the zone, at right angles to those planes. As a check, the sums were repeated with lines of half as many, and with a Fourier series that is smoother from one line to the next, each time with other random shifts. That changes the given tables of Seebeck coefficients and conductivities by 2% or less, with a coefficient's size taken as at least 86 μV/K and at most 500.", "The values without an axis are for grains of all orientations side by side. In so low a symmetry the axes are the conductivity's principal ones, which are found anew at each doping and temperature. It can conduct under 5% as well along the third as it does at best, so the coefficient there is of little use, and a few carriers of the other sign can set it.", "The remaining notes are on the crystal's structure and ground state.", "At its size, the gap in r²SCAN is typically 20 to 40% too narrow, by our tests, and can be under half the real one."]}, "run_times": {"this_property": ["r²SCAN+SOC single point with band energies, 3 runs (14 atoms, 81 k-points): from 30 s (bands at 43 k-points) to 51 s (bands at 233 k-points) on 16 vCPUs (AMD EPYC), summing to 2.0 min.", "r²SCAN+SOC single point with band energies, 2 runs (14 atoms, 81 k-points): 3.0 min (bands at 161 k-points) and 3.4 min (bands at 162 k-points) on 16 vCPUs (Intel Xeon).", "BoltzTraP2, band interpolation and Boltzmann transport, 3 runs (14 atoms, 8 bands): from 8 s (672 irreducible k-points) to 9 s (534 irreducible k-points) on 4 vCPUs (AMD EPYC), summing to 25 s.", "BoltzTraP2, band interpolation and search for valleys (14 atoms, 8 bands, 355 irreducible k-points): 3 s on 4 vCPUs (Intel Xeon).", "Together these used 2.3 vCPU-hours."]}}